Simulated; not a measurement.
{"formula": "PdSnSe3", "space_group": "C2/m", "property": "Seebeck coefficient against doping and temperature", "of": {"carriers": "holes"}, "method": {"name": "Boltzmann equation at a constant relaxation time, on r²SCAN's bands with spin–orbit coupling and without rVV10", "program": "The DFT code and BoltzTraP2 26.3.1", "known_error": "In our tests on 18 doped crystals with gaps under 1 eV in r²SCAN, it missed 76 measured coefficients by 24 μV/K in the median, and nine in ten by under 100. Our checks add no k-points between the lines that a note describes, so a value can occasionally be off by several times what they show, above all where many bands cross near an edge, as in a supercell."}, "notes": ["Each mass is that of one parabolic band with as many holes and the same conductivity or Seebeck coefficient. Those are of the holes alone, and count the undoped crystal's own among them.", "The values without an axis are for grains of all orientations side by side. In so low a symmetry the axes are the conductivity's principal ones, which are found anew at each doping and temperature.", "While one sign of carrier conducts, the coefficient depends on how the relaxation time changes with energy, and not on its length. The second set of values has scattering in proportion to the density of states, which in doped crystals missed measurements by more, nearly always falling short, and sometimes had the wrong sign.", "The highest power factor is sought among the dopings of 10¹⁷ to 10²¹ per cm³ that give the coefficient the carriers' own sign, and leave the Fermi level within 0.5 eV of the gap.", "Doping only moves the Fermi level in the static crystal's bands, which is crude at 10²¹ per cm³. Phonon drag and polarons are left out, and whether the crystal can be so doped or so heated isn't calculated."], "caution": "Some of these results are doubtful; see the notes after them.", "values": {"net_doping_per_cm3": [1e+18, 1e+19, 1e+20, 1e+21], "seebeck_coefficient_microvolt_per_K": {"300 K": [502, 305, 124, 31], "600 K": [584, 388, 198, 70], "900 K": [132, 436, 257, 111]}, "seebeck_coefficient_with_scattering_by_density_of_states_microvolt_per_K": {"300 K": [464, 268, 92, -40], "600 K": [534, 339, 147, -19], "900 K": [-32, 364, 188, 13]}, "seebeck_coefficient_by_axis_microvolt_per_K": {"best conducting": {"300 K": [493, 297, 117, 37], "600 K": [570, 374, 182, 71], "900 K": [110, 416, 233, 107]}, "second": {"300 K": [517, 320, 136, 6], "600 K": [601, 405, 213, 39], "900 K": [-64, 452, 267, 78]}, "third": {"300 K": [501, 305, 124, 54], "600 K": [588, 395, 207, 103], "900 K": [408, 448, 284, 153]}}, "conductivity_over_relaxation_time_1e18_per_ohm_m_s": {"300 K": [0.028, 0.28, 2.8, 17], "600 K": [0.026, 0.26, 2.5, 16], "900 K": [0.045, 0.22, 2.1, 14]}, "conductivity_over_relaxation_time_by_axis_1e18_per_ohm_m_s": {"best conducting": {"300 K": [0.042, 0.42, 3.9, 21], "600 K": [0.036, 0.35, 3.3, 18], "900 K": [0.055, 0.27, 2.5, 16]}, "second": {"300 K": [0.023, 0.24, 2.6, 17], "600 K": [0.025, 0.25, 2.5, 16], "900 K": [0.044, 0.22, 2.1, 14]}, "third": {"300 K": [0.019, 0.19, 1.9, 14], "600 K": [0.018, 0.18, 1.8, 13], "900 K": [0.036, 0.16, 1.5, 13]}}, "undoped_seebeck_coefficient_microvolt_per_K": {"600 K": -368, "900 K": -260}, "undoped_seebeck_coefficient_with_scattering_by_density_of_states_microvolt_per_K": {"600 K": -513, "900 K": -336}, "undoped_seebeck_coefficient_by_axis_microvolt_per_K": {"best conducting": {"600 K": -380, "900 K": -283}, "second": {"600 K": -576, "900 K": -409}, "third": {"600 K": 123, "900 K": 116}}, "undoped_conductivity_over_relaxation_time_1e18_per_ohm_m_s": {"600 K": 0.0019, "900 K": 0.048}, "undoped_conductivity_over_relaxation_time_by_axis_1e18_per_ohm_m_s": {"best conducting": {"600 K": 0.0024, "900 K": 0.06}, "second": {"600 K": 0.0022, "900 K": 0.057}, "third": {"600 K": 0.001, "900 K": 0.026}}, "undoped_carriers_of_each_sign_per_cm3": {"600 K": 2e+16, "900 K": 6.5e+17}, "fermi_level_below_the_valence_band_top_eV": {"300 K": [-0.09, -0.03, 0.06, 0.28], "600 K": [-0.23, -0.11, 0.03, 0.26], "900 K": [-0.38, -0.22, -0.03, 0.22]}, "conductivity_mass_in_electron_masses": {"300 K": [1.0, 1.0, 1.0, 1.6], "600 K": [1.1, 1.1, 1.1, 1.8], "900 K": [1.3, 1.3, 1.4, 2.0]}, "seebeck_mass_in_electron_masses": {"300 K": [1.1, 1.1, 1.0, 1.0], "600 K": [1.0, 1.0, 1.0, 1.2], "900 K": [1.1, 1.1, 1.1, 1.4]}, "highest_power_factor_over_relaxation_time_1e10_W_per_m_K2_s": {"300 K": 4.4, "600 K": 10, "900 K": 18}, "doping_at_that_power_factor_per_cm3": {"300 K": 7e+19, "600 K": 2e+20, "900 K": 5e+20}, "seebeck_coefficient_at_that_power_factor_microvolt_per_K": {"300 K": 146, "600 K": 153, "900 K": 146}, "gap_of_these_bands_eV": 0.83}, "structure": {"cell": {"a": 15.346, "b": 3.754, "c": 9.606, "beta": 107.01}, "sites": [["Pd", "4i", 0.1212, 0, 0.4732], ["Sn", "4i", 0.4132, 0, 0.1876], ["Se", "4i", 0.1328, 0, 0.9952], ["Se", "4i", 0.3135, 0, 0.3605], ["Se", "4i", 0.4131, 0, 0.701]], "relaxed_in": "r²SCAN+rVV10", "starting_structure": "a calculated one from the Alexandria database"}, "ground_state": {"method": "r²SCAN+rVV10", "program": "dft", "energy_above_hull_meV_per_atom": 46, "magnetic_order": "none"}, "notes_on_the_results": {"notes": ["The undoped crystal's own electrons and holes change the coefficient by 10 μV/K or more up to 10¹⁹ per cm³ at 900 K, and the second set's often at heavier doping and lower temperature too. Those values hang on the gap, and on giving electrons and holes the same relaxation time. r²SCAN usually makes a gap too narrow.", "The bands have a gap of 0.83 eV, against a gap of 0.84 eV without spin–orbit coupling.", "Within 0.3 eV of their top, the valence bands have maxima at the zone-boundary point k = (0, 0, 0.5) (one valley). Here k is in the reciprocal axes of the conventional cell. Valleys with a barrier of under 15 meV between them count as one. Where two bands cross, the interpolation can make the crossing look like a valley.", "The sums count the calculated bands' states within 1.2 eV of the band edges, with BoltzTraP2's limit on the Fermi function's argument (fd._FD_XMAX) set to 60. For the second set, our script finds the mean squared velocity at each energy in bins of 0.005 meV, on up to eight randomly shifted k-meshes.", "BoltzTraP2 interpolated the bands from 921 k-points that symmetry leaves distinct, and misses further points near the edges by about 1 meV. The crystal's lattice planes lie up to 9.2 Å apart, so each k-point near a band edge was put on a line of 12 across the zone, at right angles to those planes. As a check, the sums were repeated with lines of half as many, and with a Fourier series that is smoother from one line to the next, each time with other random shifts. That changes the given tables of Seebeck coefficients and conductivities by 3% or less, with a coefficient's size taken as at least 86 μV/K and at most 500.", "The undoped values hang on the gap, and the coefficient above all on the assumption that electrons and holes have the same relaxation time. At 600 K they hold only for a perfect crystal, since a real one's defects can outnumber so few carriers. At 300 K so few carriers cross the gap that they aren't given.", "The remaining notes are on the crystal's structure and ground state.", "At its size, the gap in r²SCAN+rVV10 is typically 20 to 40% too narrow, by our tests, and can be under half the real one."]}, "run_times": {"this_property": ["r²SCAN single point, 2 runs (10 atoms): 13 s (36 k-points) and 19 s (144 k-points) on 4 vCPUs (AMD EPYC).", "r²SCAN single point with band energies (10 atoms, 96 k-points, bands at 140 k-points): 14 s on 16 vCPUs (AMD EPYC).", "r²SCAN single point with band energies (10 atoms, 96 k-points, bands at 15 k-points): 21 s on 4 vCPUs (AMD EPYC).", "r²SCAN+SOC single point with band energies, 3 runs (10 atoms, 81 k-points): from 30 s (bands at 43 k-points) to 57 s (bands at 158 k-points) on 16 vCPUs (AMD EPYC), summing to 2.1 min.", "r²SCAN+SOC single point with band energies, 3 runs (10 atoms, 81 k-points): from 1.8 min (bands at 215 k-points) to 3.3 min (bands at 216 k-points) on 16 vCPUs (Intel Xeon), summing to 8.4 min.", "BoltzTraP2, band interpolation and Boltzmann transport, 3 runs (10 atoms, 10 bands): from 11 s (711 irreducible k-points) to 16 s (921 irreducible k-points) on 4 vCPUs (AMD EPYC), summing to 42 s.", "BoltzTraP2, band interpolation and search for valleys (10 atoms, 10 bands, 281 irreducible k-points): 3 s on 4 vCPUs (Intel Xeon).", "Together these used 3.0 vCPU-hours."]}}